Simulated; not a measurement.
{"title": "Further dissociation, on bare Rh(111): first TiCl₄ dissociates at its bond to Cl; and in this step the fragment gives Cl to the face", "sort": "further dissociation", "process": "Steps of this sort occur in chemical vapour and atomic layer deposition. These molecules and this surface are one of many combinations that were calculated for comparison, and need not be a working process.", "equation": "TiCl₃* → TiCl₂* + Cl*", "notation": "A star marks what is bound to the surface.", "surface": "bare Rh(111), carrying the product of TiCl₄ → TiCl₃* + Cl*. Its Ti atom is bonded to three Rh of the face's own", "molecules": ["TiCl₄, titanium tetrachloride"], "series": [{"series": "on several surfaces: first TiCl₄ dissociates at its bond to Cl; and in this step the fragment gives Cl to the face", "what_changes": "the surface", "here": "bare Rh(111)"}, {"series": "on bare Rh(111): first TiL₄ dissociates at its bond to L; and in this step the fragment gives L to the face", "what_changes": "the ligand L", "here": "Cl"}, {"series": "on bare Rh(111): TiCl₄ loses one Cl after another, the first as it arrives from the gas", "what_changes": "the number of ligands already lost", "here": 1}], "method": {"slab": "The slab was cut from the bulk crystal, with 4 atomic layers. The lowest 2 are held at the bulk's places. The cell has r²SCAN+rVV10's own lattice constants. For this record DFT relaxed all but the 32 held atoms of the slab's 69 (Rh₆₄TiCl₄), in a periodic cell of 10.71 by 10.71 Å at 120° (0.99 nm²) that is 22.5 Å high.", "dft": "Plane-wave PAW DFT in our DFT code, with a cutoff of 510 eV (around which the plane waves fade out), a 3×3 mesh of k-points centred on Γ, Gaussian smearing of 0.2 eV and a dipole correction. Structures were converged on r²SCAN+rVV10's own forces, to 0.03 eV/Å unless a doubt says otherwise, by our optimiser, in which a learned potential only chooses the next point. Each energy is then a single point with a search for lower electronic states, magnetic ones included. That search keeps the metal's magnetic order.", "search": "Paths were searched with the potential PET-MAD (PET-MAD-S 1.6, learned from r²SCAN without spin), with D3(BJ) added. From 9 choices of reacting atoms it relaxed 207 poses with the bonds half made, tried to climb from 27 of them to saddles, and drove the bonds from 20 other starts, and found 25 paths, repeats included. The choices were of these sorts: towards a Rh atom bonded to nine Rh and one Ti; towards a Rh atom bonded to one Cl and nine Rh; towards a Rh atom bonded to nine Rh; towards a Rh atom bonded to one Cl, nine Rh and one Ti. A second learned potential made 140 further searches for saddles. The path that is given began as the second potential's proposal. 10 of the lowest paths were then tried in DFT. The record gives one that runs downhill from the gas if there is one, and otherwise the lowest, preferring those without side reactions. Each saddle has a negative curvature in DFT, and was followed down on both sides. A lower path, or another reaction altogether, may exist.", "zero_point_terms": "They are harmonic, from the vibrations of 7 atoms at and around the reacting bonds, with all the others held. Each is for r²SCAN+rVV10's own states, and needn't suit a method whose value is between others.", "warnings": "The optimiser's points go through the program's interface for dynamics, which can warn of a trajectory's energy whenever the search jumps to an unrelated structure. A real change of electronic state at a given structure shows against its single point, and is then listed as a doubt."}, "known_errors": ["This sort of step hasn't been checked against measurements. Where 17 of our saddles' energies from the gas were set against experiments, mostly for small molecules on silicon and metals, r²SCAN+rVV10 was off by 0.38 eV on average (70% of their mean size), and too low in 16. On the same structures the error was 0.30 eV (55%) in rev-vdW-DF2, 0.28 eV (51%) in RPBE.", "In 97 random steps of this kind, searched with one potential, a second search with twice the tries found a path more than 0.1 eV lower, or one with no barrier, in 16, where barriers averaged 0.9 eV. Three slower ones hadn't ended, and neither search can find a mechanism that wasn't among its routes.", "On our structures, mostly of non-metals, VASP's single points repeated 133 of r²SCAN+rVV10's barriers to 0.008 eV on average (1% of their mean size), and 159 reaction energies to 0.012 eV (1%). A finer k-mesh moved such values by under 0.01 eV on average (under 1%), and by 0.17 eV at most.", "Energies are electronic ones, extrapolated to no smearing, with no zero-point, thermal or entropy terms and no spin–orbit coupling. They hold for this slab and coverage, and the slab's size wasn't varied for this case."], "doubts": ["Some of these results are doubtful; see the notes after them."], "reacting_bonds": {"site_and_mechanism": "towards a Rh atom bonded to nine Rh", "bonds_to_break": ["Ti65–Cl69"], "pairs_that_the_search_drew_together": ["Cl69–Rh61"]}, "outcome": "One saddle was found on the path.", "values": [{"quantity": "barrier", "definition": "The energy of the saddle less that of the surface before the step. The path itself starts 0.05 eV above the latter, and no barrier between those two was calculated.", "eV": {"r²SCAN+rVV10": 0.09, "rev-vdW-DF2": 0.15, "RPBE": 0.44}, "agreement": "The slab's 2 methods with dispersion span 0.06 eV.", "zero_point_term_to_add_eV": {"r²SCAN+rVV10": -0.01}}, {"quantity": "reverse barrier", "definition": "The energy of the saddle less that of the path's end.", "eV": {"r²SCAN+rVV10": 0.0, "rev-vdW-DF2": 0.01, "RPBE": -0.03}, "agreement": "The slab's 2 methods with dispersion span 0.01 eV.", "zero_point_term_to_add_eV": {"r²SCAN+rVV10": -0.01}}, {"quantity": "reaction energy", "definition": "The energy of the path's end less that of the surface before the step. It's negative where the step releases energy. The product is the minimum in which this path ends, and may not be the lowest.", "eV": {"r²SCAN+rVV10": 0.08, "rev-vdW-DF2": 0.14, "RPBE": 0.47}, "zero_point_term_to_add_eV": {"r²SCAN+rVV10": 0.0}}, {"quantity": "reaction energy to the lowest product found", "definition": "The same equation's energy, to the lowest product of a separate search over sites and conformers, which a learned potential proposed and DFT relaxed. No path to that product was calculated. This case's series take this value. Its route or site, before it relaxed: towards a Rh atom bonded to one Cl, nine Rh and one Ti. In it Ti65 is bonded to Rh49, Rh54, Cl67, Cl68, Rh53 and Rh50; Cl69 is bonded to Rh63, Rh64 and Rh52.", "eV": {"r²SCAN+rVV10": -0.14, "rev-vdW-DF2": -0.08, "RPBE": 0.21}}], "rate_constants": {"about": "log₁₀ of rates in s⁻¹ over one saddle at one site, by harmonic transition-state theory. Each takes its method's energies, and r²SCAN+rVV10's quantum vibrations of the atoms that the zero-point terms cover, with those under 50 cm⁻¹ raised to that. The spread is that of the methods with dispersion. It isn't the whole error, since tunnelling, other paths, anharmonic motion and the other atoms' entropy are left out. None is given where a barrier is too low for the theory, or from a molecule that the method binds by under 3kT. They haven't been checked against measurements, and aren't rates of growth or etching.", "tables": [{"of": "From the surface before the step over the saddle.", "rates": [{"celsius": 100, "log10_per_second": {"r²SCAN+rVV10": 11.0, "rev-vdW-DF2": 10.2, "RPBE": 6.2}, "spread_in_decades": 0.8}, {"celsius": 200, "log10_per_second": {"r²SCAN+rVV10": 11.3, "rev-vdW-DF2": 10.6, "RPBE": 7.4}, "spread_in_decades": 0.7}, {"celsius": 300, "log10_per_second": {"r²SCAN+rVV10": 11.4, "rev-vdW-DF2": 10.9, "RPBE": 8.3}, "spread_in_decades": 0.5}, {"celsius": 400, "log10_per_second": {"r²SCAN+rVV10": 11.5, "rev-vdW-DF2": 11.0, "RPBE": 8.8}, "spread_in_decades": 0.5}]}]}, "notes": ["In rev-vdW-DF2 the atoms' moments differ much from r²SCAN+rVV10's in the surface before the step, the saddle and the path's end.", "In RPBE the atoms' moments differ much from r²SCAN+rVV10's in the surface before the step, the saddle and the path's end."], "states": {"about": "All of these are r²SCAN+rVV10's, unless a key names another method. An atom's number is its place in the cell, and a bonded neighbour is any atom within about 1.3 times the sum of the covalent radii, which at a saddle can be a mere contact. Energies count from the surface before the step, with any arriving gas far away. An imaginary wavenumber is from DFT's curvature along a direction that the optimiser's model gave, so its size is a lower limit. Atoms' moments are Hirshfeld's. A d band's centre is taken from 10 eV below the Fermi level to 5 eV above. The dipole is the whole cell's, and is positive where its positive end is on top.", "in_order": [{"state": "the surface before the step", "is": "a minimum", "energy_eV": 0.0, "lengths_Å": {"Ti65–Cl69": 2.32, "Cl69–Rh61": 3.33}, "bonded_neighbours_Å": {"Rh61": "9 Rh at 2.63 to 2.72", "Ti65": "Cl67 2.21, Cl68 2.31, Cl69 2.32, Rh54 2.26, Rh49 2.81, Rh53 2.82", "Cl69": "Ti65 2.32, Rh49 2.44"}, "bader_charges_e": {"Rh61": -0.01, "Ti65": 1.77, "Cl69": -0.54}, "moments_muB": {"cell": 1.7, "Rh61": -0.41, "Ti65": 0.03, "Cl69": -0.01}, "work_function_eV": 5.41, "d_band_centres_from_the_fermi_level_eV": {"Rh61": -2.02, "Ti65": 0.49}, "cell's_moment_by_method_muB": {"r²SCAN+rVV10": 1.7, "rev-vdW-DF2": 0.0, "RPBE": 0.0}, "dipole_e_Å": -0.1}, {"state": "the path's start", "is": "a minimum", "energy_eV": 0.05, "lengths_Å": {"Ti65–Cl69": 2.46, "Cl69–Rh61": 3.4}, "other_bonds_since_the_reactants": "Rh50–Cl67 formed"}, {"state": "the saddle", "is": "a saddle", "energy_eV": 0.09, "lengths_Å": {"Ti65–Cl69": 2.74, "Cl69–Rh61": 2.81}, "imaginary_wavenumber_per_cm": 45, "bonded_neighbours_Å": {"Rh61": "9 Rh at 2.61 to 2.77, Cl69 2.81", "Ti65": "Rh54 2.23, Rh49 2.39, Rh53 2.97, Rh50 2.98, Cl68 2.32, Cl67 2.33, Cl69 2.74", "Cl69": "Rh49 2.43, Rh64 2.56, Rh61 2.81, Ti65 2.74"}, "bader_charges_e": {"Rh61": 0.04, "Ti65": 1.65, "Cl69": -0.51}, "moments_muB": {"cell": 2.19, "Rh61": -0.36, "Ti65": 0.04, "Cl69": -0.02}, "work_function_eV": 5.0, "dipole_e_Å": 0.12, "other_bonds_since_the_reactants": "Rh50–Cl67 and Rh64–Cl69 formed"}, {"state": "the path's end", "is": "a minimum", "energy_eV": 0.08, "lengths_Å": {"Ti65–Cl69": 3.0, "Cl69–Rh61": 2.55}, "bonded_neighbours_Å": {"Rh61": "Cl69 2.55, 9 Rh at 2.61 to 2.77", "Ti65": "Rh54 2.21, Rh49 2.38, Rh53 2.93, Rh50 2.99, Cl68 2.32, Cl67 2.33", "Cl69": "Rh49 2.46, Rh64 2.46, Rh61 2.55"}, "bader_charges_e": {"Rh61": 0.06, "Ti65": 1.62, "Cl69": -0.47}, "moments_muB": {"cell": 2.38, "Rh61": -0.26, "Ti65": 0.04, "Cl69": -0.02}, "work_function_eV": 4.98, "dipole_e_Å": 0.13, "other_bonds_since_the_reactants": "Rh50–Cl67 and Rh64–Cl69 formed"}]}, "structures": {"about": "Positions in Å of the reacting groups and the atoms that hold them, with the vacuum along +z. The slab is periodic in its plane, so two bonded atoms may be printed a cell apart. The minima and saddles are r²SCAN+rVV10's.", "the path's start": "Rh49 5.31 -3.14 12.56; Rh50 3.98 -0.75 12.60; Rh53 8.07 -3.10 12.60; Rh54 6.71 -0.74 12.56; Rh61 2.64 -3.08 12.48; Rh64 4.02 -5.45 12.50; Ti65 6.15 -1.82 14.45; Cl67 4.31 -0.53 15.09; Cl68 8.22 -2.68 15.07; Cl69 4.96 -3.94 14.81", "the saddle": "Rh49 5.33 -3.12 12.52; Rh50 3.98 -0.73 12.59; Rh53 8.07 -3.10 12.61; Rh54 6.72 -0.73 12.58; Rh61 2.63 -3.07 12.50; Rh64 4.03 -5.46 12.52; Ti65 6.07 -1.84 14.40; Cl67 4.25 -0.56 15.09; Cl68 7.99 -2.94 15.12; Cl69 4.32 -3.95 14.57", "the path's end": "Rh49 5.34 -3.12 12.55; Rh50 3.99 -0.73 12.59; Rh53 8.07 -3.10 12.61; Rh54 6.73 -0.71 12.56; Rh61 2.63 -3.07 12.52; Rh64 4.03 -5.47 12.51; Ti65 6.13 -1.81 14.38; Cl67 4.27 -0.60 15.10; Cl68 8.00 -2.97 15.12; Cl69 4.03 -3.96 14.46"}, "notes_on_the_results": {"doubts": ["In r²SCAN+rVV10 this slab is slightly lower with weak magnetic moments, which are probably an artefact of the functional."]}, "run_times": ["search for the lowest product with the learned potential PET-MAD and D3(BJ), 2 runs (69 atoms): 194 to 473 s each on 16 vCPUs (AMD EPYC).", "first guesses at the step's saddles with the learned potential PET-MAD and D3(BJ), 2 runs (69 atoms): 169 to 272 s each on 16 vCPUs (AMD EPYC, Intel Xeon).", "relaxations with a learned potential, and not DFT, 2 runs (69 atoms): 7 to 21 s each on one shared H100.", "checks of the proposed structures with the learned potential PET-MAD and D3(BJ), 3 runs (69 atoms): 10 to 91 s each on 8 vCPUs (AMD EPYC, Intel Xeon).", "r²SCAN+rVV10 relaxation in our DFT code, with the learned potential PET-MAD choosing the steps, 11 runs (64 to 69 atoms): 109 to 3,744 s each on 16 vCPUs (AMD EPYC, Intel Xeon).", "r²SCAN+rVV10 single point in our DFT code, with a search for lower electronic states, 14 runs (64 to 69 atoms): 333 to 3,278 s each on 16 vCPUs (AMD EPYC, AMD EPYC 9755, Intel Xeon, Intel Xeon 6975P-C).", "r²SCAN+rVV10 relaxation of a molecule in our DFT code, with the learned potential PET-MAD choosing the steps (5 atoms): 15 s on 8 vCPUs (AMD EPYC).", "r²SCAN+rVV10 single point of a molecule in our DFT code, with a search for lower electronic states (5 atoms): 28 s on 8 vCPUs (AMD EPYC).", "search for the step's paths with the learned potential PET-MAD and D3(BJ) (69 atoms): 1,675 s on 16 vCPUs (Intel Xeon).", "searches for saddles and their ends with a learned potential, and not DFT, 3 runs (69 atoms): 8 to 138 s each on one shared H100.", "turning groups about their bonds, with no energies: 2 s on 4 vCPUs (AMD EPYC).", "r²SCAN+rVV10 search for saddles and their ends in our DFT code, with the learned potential PET-MAD choosing the steps (69 atoms): 30,344 s on 16 vCPUs (AMD EPYC 9755).", "rev-vdW-DF2 single point in our DFT code, with a search for lower electronic states, 2 runs (69 atoms): 174 to 555 s each on 16 vCPUs (AMD EPYC, Intel Xeon).", "RPBE single point in our DFT code, with a search for lower electronic states, 2 runs (69 atoms): 282 to 327 s each on 16 vCPUs (AMD EPYC, Intel Xeon).", "rev-vdW-DF2 single points on 2 structures in our DFT code, with a search for lower electronic states (69 atoms): 547 s on 16 vCPUs (Intel Xeon 6975P-C).", "RPBE single points on 2 structures in our DFT code, with a search for lower electronic states (69 atoms): 503 s on 16 vCPUs (AMD EPYC).", "r²SCAN+rVV10 force constants by finite differences in our DFT code, 3 runs (69 atoms): 1,969 to 6,152 s each on 16 vCPUs (AMD EPYC, Intel Xeon)."]}